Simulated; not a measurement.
{"formula": "Ge3Te2Se", "space_group": "Pmmn", "property": "Seebeck coefficient against doping and temperature", "of": {"carriers": "holes"}, "method": {"name": "Boltzmann equation at a constant relaxation time, on r²SCAN's bands with spin–orbit coupling and without rVV10", "program": "The DFT code and BoltzTraP2 26.3.1", "known_error": "In our tests on 18 doped crystals with gaps under 1 eV in r²SCAN, it missed 76 measured coefficients by 24 μV/K in the median, and nine in ten by under 100."}, "notes": ["BoltzTraP2 interpolated the bands from 680 k-points that symmetry leaves distinct, and misses further points near the edges by about 11 meV.", "The undoped values hang on the gap, and the coefficient above all on the assumption that electrons and holes have the same relaxation time. At 300 K they hold only for a perfect crystal, since a real one's defects can outnumber so few carriers.", "Each mass is that of one parabolic band with as many holes and the same conductivity or Seebeck coefficient. Those are of the holes alone, and count the undoped crystal's own among them.", "The values without an axis are for grains of all orientations side by side.", "While one sign of carrier conducts, the coefficient depends on how the relaxation time changes with energy, and not on its length. The second set of values has scattering in proportion to the density of states, which in doped crystals missed measurements by more, nearly always falling short, and sometimes had the wrong sign.", "Doping only moves the Fermi level in the static crystal's bands, which is crude at 10²¹ per cm³. Phonon drag and polarons are left out, and whether the crystal can be so doped or so heated isn't calculated."], "caution": "Some of these results are doubtful; see the notes after them.", "structure": {"origin_choice": 2, "cell": {"a": 4.131, "b": 12.363, "c": 5.924}, "sites": [["Ge", "2a", 0.25, 0.25, 0.2022], ["Ge", "4e", 0.25, 0.5897, 0.236], ["Te", "4e", 0.25, 0.5792, 0.7482], ["Se", "2a", 0.25, 0.25, 0.7727]], "relaxed_in": "r²SCAN+rVV10", "starting_structure": "a calculated one from the Alexandria database"}, "values": {"net_doping_per_cm3": [1e+18, 1e+19, 1e+20, 1e+21], "seebeck_coefficient_microvolt_per_K": {"300 K": [363, 185, 70, 37], "600 K": [128, 246, 145, 68], "900 K": [72, 126, 196, 94]}, "seebeck_coefficient_with_scattering_by_density_of_states_microvolt_per_K": {"300 K": [305, 132, 8, -4], "600 K": [208, 186, 42, -12], "900 K": [155, 154, 83, -8]}, "seebeck_coefficient_by_axis_microvolt_per_K": {"a": {"300 K": [353, 173, 61, 25], "600 K": [203, 242, 122, 48], "900 K": [125, 159, 169, 71]}, "b": {"300 K": [403, 220, 87, 40], "600 K": [93, 269, 172, 75], "900 K": [72, 134, 223, 103]}, "c": {"300 K": [360, 201, 76, 55], "600 K": [-101, 203, 179, 93], "900 K": [-83, -2, 230, 121]}}, "conductivity_over_relaxation_time_1e18_per_ohm_m_s": {"300 K": [0.24, 2.5, 23, 140], "600 K": [1.3, 2.7, 21, 130], "900 K": [5.6, 6.2, 19, 110]}, "conductivity_over_relaxation_time_by_axis_1e18_per_ohm_m_s": {"a": {"300 K": [0.53, 5.2, 41, 160], "600 K": [2.2, 5.0, 35, 150], "900 K": [8.3, 9.4, 29, 130]}, "b": {"300 K": [0.13, 1.6, 21, 180], "600 K": [1.1, 2.2, 21, 160], "900 K": [5.7, 6.2, 20, 150]}, "c": {"300 K": [0.056, 0.59, 7.0, 82], "600 K": [0.55, 0.82, 6.9, 73], "900 K": [2.8, 2.9, 7.2, 64]}}, "undoped_seebeck_coefficient_microvolt_per_K": {"300 K": 84, "600 K": 86, "900 K": 65}, "undoped_seebeck_coefficient_with_scattering_by_density_of_states_microvolt_per_K": {"300 K": 120, "600 K": 201, "900 K": 155}, "undoped_seebeck_coefficient_by_axis_microvolt_per_K": {"a": {"300 K": 276, "600 K": 178, "900 K": 120}, "b": {"300 K": -101, "600 K": 42, "900 K": 64}, "c": {"300 K": -302, "600 K": -156, "900 K": -92}}, "undoped_conductivity_over_relaxation_time_1e18_per_ohm_m_s": {"300 K": 0.035, "600 K": 1.2, "900 K": 5.5}, "undoped_conductivity_over_relaxation_time_by_axis_1e18_per_ohm_m_s": {"a": {"300 K": 0.061, "600 K": 2.0, "900 K": 8.2}, "b": {"300 K": 0.027, "600 K": 1.1, "900 K": 5.6}, "c": {"300 K": 0.017, "600 K": 0.56, "900 K": 2.9}}, "undoped_carriers_of_each_sign_per_cm3": {"300 K": 8.9e+16, "600 K": 3.5e+18, "900 K": 1.9e+19}, "fermi_level_below_the_valence_band_top_eV": {"300 K": [-0.04, 0.04, 0.19, 0.43], "600 K": [-0.07, -0.01, 0.16, 0.41], "900 K": [-0.05, -0.03, 0.11, 0.38]}, "conductivity_mass_in_electron_masses": {"300 K": [0.12, 0.11, 0.12, 0.2], "600 K": [0.12, 0.12, 0.13, 0.22], "900 K": [0.14, 0.14, 0.16, 0.25]}, "seebeck_mass_in_electron_masses": {"300 K": [0.38, 0.39, 0.52, 1.3], "600 K": [0.46, 0.47, 0.63, 1.2], "900 K": [0.64, 0.65, 0.75, 1.1]}, "highest_power_factor_over_relaxation_time_1e10_W_per_m_K2_s": {"300 K": 23, "600 K": 67, "900 K": 110}, "doping_at_that_power_factor_per_cm3": {"300 K": 7e+20, "600 K": 5e+20, "900 K": 5e+20}, "seebeck_coefficient_at_that_power_factor_microvolt_per_K": {"300 K": 47, "600 K": 90, "900 K": 123}, "with_a_coefficient_of_at_least_100_microvolt_per_K": {"highest_power_factor_over_relaxation_time_1e10_W_per_m_K2_s": {"300 K": 9.8, "600 K": 65}, "doping_at_that_power_factor_per_cm3": {"300 K": 4e+19, "600 K": 4e+20}, "seebeck_coefficient_at_that_power_factor_microvolt_per_K": {"300 K": 102, "600 K": 101}}, "gap_of_these_bands_eV": 0.21}, "ground_state": {"method": "r²SCAN+rVV10", "program": "dft", "energy_above_hull_meV_per_atom": 67, "magnetic_order": "none"}, "notes_on_the_results": {"notes": ["The undoped crystal's own electrons and holes change the coefficient by 10 μV/K or more up to 10¹⁹ per cm³ at 600 K and up to 10²⁰ at 900 K, and the second set's often at heavier doping and lower temperature too. Those values hang on the gap, and on giving electrons and holes the same relaxation time. r²SCAN usually makes a gap too narrow. HSE06 gives these bands a gap of 0.45 eV.", "The bands have a gap of 0.21 eV, against a gap of 0.30 eV without spin–orbit coupling.", "Within 0.3 eV of their top, the valence bands have maxima at Γ (one valley), at a point near k = (0, 0.42, 0.5) (2 valleys, 0.04 eV lower), at a point near k = (0.47, 0, 0.5) (2 valleys, 0.04 eV lower) and at a point near k = (0.36, 0, 0) (2 valleys, 0.21 eV lower). Here k is in the reciprocal axes of the conventional cell. Valleys with a barrier of under 15 meV between them count as one.", "The highest power factor is sought among the dopings of 10¹⁷ to 10²¹ per cm³ that give the coefficient the carriers' own sign, and leave the Fermi level within 0.5 eV of the gap. At 300 and 600 K its coefficient is under 100 μV/K in size, so the carriers' own conduction of heat would leave a poor thermoelectric.", "The remaining notes are on the crystal's structure and ground state.", "Another structure of this formula, one from OQMD in space group P3m1, lies 22 meV per atom below the crystal.", "In r²SCAN+rVV10, a gap as narrow as this crystal's is often half the real one, or less."]}, "run_times": {"this_property": ["r²SCAN single point, 2 runs (12 atoms): 11 s (32 k-points) and 24 s (150 k-points) on 4 vCPUs (AMD EPYC).", "r²SCAN single point with band energies, 2 runs (12 atoms, 72 k-points): 11 s (bands at 67 k-points) and 12 s (bands at 110 k-points) on 16 vCPUs (AMD EPYC).", "r²SCAN single point with band energies, 2 runs (12 atoms, 72 k-points): 22 s (bands at 25 k-points) and 26 s (bands at 45 k-points) on 4 vCPUs (AMD EPYC).", "r²SCAN+SOC single point with band energies, 6 runs (12 atoms, 64 k-points): from 26 s (bands at 36 k-points) to 2.1 min (bands at 163 k-points) on 16 vCPUs, summing to 5.0 min.", "BoltzTraP2, band interpolation and Boltzmann transport (12 atoms, 13 bands, 680 irreducible k-points): 26 s on 4 vCPUs (AMD EPYC).", "BoltzTraP2, band interpolation and search for valleys (12 atoms, 13 bands, 680 irreducible k-points): 21 s on 4 vCPUs (AMD EPYC).", "Together these used 95 vCPU-minutes."]}}